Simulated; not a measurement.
{"formula": "BaNiMo2O8", "space_group": "R-3", "property": "electric field gradients and quadrupole couplings", "method": {"name": "r²SCAN+U (U = 2.4 eV on Ni and 2.7 eV on Mo)", "program": "our DFT code", "known_error": "In our tests on 74 crystals, none a known magnet or with a U, 83 quadrupole couplings lay typically 10% from the measured ones, but small ones can be far off, and in four salts with nearly degenerate d orbitals Fe's Mössbauer splittings were mostly 1.6 to 3 times too large."}, "notes": ["The gradients are for atoms at rest. Vzz is the tensor's principal value of largest size. A coupling is the size of eQVzz/h, for the isotope's tabulated quadrupole moment Q (Stone, IAEA, INDC(NDS)-0833, 2021). A site's number counts its element's sites in the structure's order.", "The gradient at Ni is less sure than the known error says. In our repeats of gradients over 0.3 × 10²¹ V/m² that passed our other checks, our DFT code's and VASP's sizes differed by over a quarter at 17 of 48 sites of Ni and 12 of 44 of Ir, against 4% of all others.", "The gradients are those of the magnetic state, whose order, uneven filling of the orbitals or slight distortion can give a site a gradient or an asymmetry that the structure's symmetry forbids. Where it makes a site's atoms differ, the largest is given. An NQR line leaves out the hyperfine field of that order, which would split it.", "The remaining notes are on the crystal's structure and ground state.", "In our tests on oxides of divalent Mn or Ni, the gap in r²SCAN with a U was mostly too narrow, by up to 1.8 eV.", "r²SCAN+U can choose the wrong magnetic order, or give one to a crystal that really has none."], "caution": "Some of these results are doubtful; see the notes after them.", "structure": {"cell": {"a": 5.174, "c": 22.037}, "sites": [["Ba", "3a", 0, 0, 0], ["Ni", "3b", 0, 0, 0.5], ["Mo", "6c", 0, 0, 0.2391], ["O", "6c", 0, 0, 0.3192], ["O", "18f", 0.0048, 0.3437, 0.1132]], "relaxed_in": "r²SCAN+U (U = 2.4 eV on Ni and 2.7 eV on Mo)", "starting_structure": "a calculated one from the Alexandria database"}, "values": {"sites": {"Ba": {"Vzz_1e21_V_per_m2": 0.37, "asymmetry": 0.0, "isotope": "137Ba", "quadrupole_coupling_size_MHz": 2.12, "highest_NQR_line_MHz": 1.06}, "Ni": {"Vzz_1e21_V_per_m2": 0.26, "asymmetry": 0.0, "isotope": "61Ni", "quadrupole_coupling_size_MHz": 1.02, "highest_NQR_line_MHz": 0.51}, "Mo": {"Vzz_1e21_V_per_m2": 11.3, "asymmetry": 0.0, "isotope": "95Mo", "quadrupole_coupling_size_MHz": 6.02, "highest_NQR_line_MHz": 1.81}, "O1": {"Vzz_1e21_V_per_m2": 1.42, "asymmetry": 0.0, "Vzz_axis": "along c (towards a neighbouring Mo)", "isotope": "17O", "quadrupole_coupling_size_MHz": 0.878, "highest_NQR_line_MHz": 0.263}, "O2": {"Vzz_1e21_V_per_m2": 2.67, "asymmetry": 0.87, "Vzz_axis": "at 28° to its shortest bond (to Mo)", "isotope": "17O", "quadrupole_coupling_size_MHz": 1.66, "highest_NQR_line_MHz": 0.447}}}, "ground_state": {"method": "r²SCAN+U", "program": "our DFT code", "energy_above_hull_meV_per_atom": 74, "magnetic_order": "ferromagnetic", "kind_of_order_is_decided_in_this_method": false}, "notes_on_the_results": {"notes": ["By Löwdin's projections, O1's p orbital along the axis of Vzz holds 1.54 electrons, and the two across it 1.62 each on average; O2's p orbital along the axis of Vzz holds 1.58 electrons, and the two across it 1.65 each on average. These counts move charge from anions to cations, so they compare only between sites with like neighbours, and to about 0.03 electron. In our tests an imbalance of under 0.2 electron followed the gradient poorly.", "Where the asymmetry is near 1, Vzz's sign and axis say little.", "The remaining notes are on the crystal's structure and ground state.", "The magnetic order is undecided, since the lowest states are too close to rank with confidence."]}, "run_times": {"this_property": ["Our DFT code, r²SCAN+U single point with electric field gradients (12 atoms, 196 k-points, spin-polarised): 44 s on 4 vCPUs (AMD EPYC).", "Our DFT code, r²SCAN+U single point (12 atoms, 196 k-points, spin-polarised): 50 s on 4 vCPUs (AMD EPYC).", "Together these used 6.3 vCPU-minutes."]}}